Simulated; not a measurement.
{"formula": "Bi2Cu2O2SeS", "space_group": "P4mm", "property": "lattice thermal conductivity", "of": {"temperature_K": 600}, "method": {"name": "the phonons' Boltzmann equation with three-phonon, four-phonon and isotope scattering, and wave-like tunnelling between branches, on forces from r²SCAN", "program": "The DFT code, phono3py 4.13 and FourPhonon 1.3, with our own scripts for the force constants", "known_error": "In our tests near 300 K, some in PBEsol, crystals that were too anharmonic for this method or had imaginary modes came out at 0.3 to 4 times the measured value."}, "notes": ["Se and S are ordered here on sites with like surroundings, over which a real sample may mix them at random. The conductivity is the ordered model's. Scattering by disorder is left out, so the disordered alloy's may be several times lower, above all where it mixes unlike masses.", "An element's sites are numbered in the order in which the structure lists them.", "Wavevectors q are in the reciprocal axes of the conventional cell.", "The vibrations are calculated without spin–orbit coupling, which can shift them with such heavy atoms.", "The remaining notes are on the crystal's structure and ground state.", "The ground state's two gaps alone don't show whether spin–orbit coupling has inverted the bands.", "r²SCAN puts Cu's and Ag's filled d levels too high, so such a compound's gap is typically 0.6 to 1.1 eV too narrow, and can close.", "With spin–orbit coupling a gap in r²SCAN is usually too narrow, unless the bands are inverted, so it needn't be nearer the real one than the gap without."], "caution": "Some of these results are doubtful; see the notes after them.", "structure": {"cell": {"a": 3.891, "c": 8.831}, "sites": [["Bi", "1a", 0, 0, 0], ["Bi", "1b", 0.5, 0.5, 0.2859], ["Cu", "2c", 0.5, 0, 0.6604], ["O", "2c", 0.5, 0, 0.1394], ["Se", "1a", 0, 0, 0.4735], ["S", "1b", 0.5, 0.5, 0.8097]], "relaxed_in": "r²SCAN", "starting_structure": "a calculated one from the Open Quantum Materials Database"}, "values": {"conductivity_W_per_m_K": null}, "ground_state": {"method": "r²SCAN", "program": "dft", "energy_above_hull_meV_per_atom": 0, "magnetic_order": "none"}, "notes_on_the_results": {"notes": ["The conductivity isn't settled, since in displacements as large as thermal motion's at 600 K the cubic forces are 30.9% of the harmonic ones, and we trust force constants of the lattice at rest only up to 30%. The fitted force constants give no imaginary phonon.", "Its phonons' widths are on average 35.5% of their frequencies, counting none as over 100%, where we trust this perturbation theory only up to 8%. Without four-phonon scattering, whose calculated rates are unsure once they are so high, the mean width would be 18.4%. The solution itself came to 0.72 W/(m K), as a mean over directions. That and the figures below may be far off, and count as no values. In our tests, crystals that were too anharmonic mostly came out at 0.4 to 0.9 times their measured conductivities, but CuI at 4 times. The force constants were fitted to the forces in 140 randomly displaced supercells, with Born charges found by perturbation theory with r²SCAN.", "By direction, the solution came to 0.89 W/(m K) in the plane of a and b, and 0.38 along c.", "The heat capacity is 2.42 MJ/(m³ K). In displacements as large as classical thermal motion's, the cubic forces are 31% of the harmonic ones. The strongest bonds set that figure, which says little of a loosely held atom. Over all the modes, most of which carry little heat, the phonons' widths are on average 35.5% of their frequencies, and would be 18.4% without four-phonon scattering. Four-phonon collisions make 27% of the scattering of those that carry the heat.", "Half of the heat is carried by phonons below 48 cm⁻¹, and nine tenths below 377, in a spectrum that reaches 502 and whose widest gap runs from 171 to 202. Half is carried by free paths of over 1.2 nm, in modes that hold 3.2% of the heat capacity. Half is carried by phonons that are faster than 2.3 km/s, and half by those that live longer than 0.91 ps. These medians follow whichever modes still carry the heat, so more scattering can raise them. Those figures are of the mean over directions. In the worst one, half of the heat is carried by modes that hold 0.04% of the heat capacity, and the carriers' velocities have a median component that way of 1.9 km/s, and their lifetimes a median of 9.0 ps. In the best, those are 2.4%, 2.0 km/s and 0.42 ps.", "By frequency, in steps of 50 cm⁻¹ from zero, the shares of the heat are 51, 8, 5, 0, 2, 10, 10, 7 and 5%, with 2% above 450. By branch, counted from the lowest at each wavevector, the first 6 carry 17, 15, 22, 2, 1 and 0%, and the other 18 together 43%.", "These are the 8 modes with the largest shares of the heat on this mesh of 1,183 wavevectors, each with its number of equivalent wavevectors, its frequency, speed and lifetime, and their joint share: branch 3 at q = (1/13, 0, 0), ×4, 28 cm⁻¹, 4.1 km/s, 6.5 ps, 5.9%; branch 3 at q = (0, 0, 1/7), ×2, 19 cm⁻¹, 3.5 km/s, 20 ps, 4.7%; branch 3 at q = (1/13, 0, 1/7), ×8, 32 cm⁻¹, 3.4 km/s, 4.3 ps, 4.2%; branch 1 at q = (1/13, 0, 1/7), ×8, 16 cm⁻¹, 1.7 km/s, 12 ps, 2.9%; branch 3 at q = (1/13, 1/13, 1/7), ×8, 42 cm⁻¹, 3.2 km/s, 2.6 ps, 2.0%; branch 2 at q = (1/13, 0, 0), ×4, 15 cm⁻¹, 2.1 km/s, 7.5 ps, 1.8%; branch 3 at q = (1/13, 1/13, 0), ×4, 39 cm⁻¹, 3.8 km/s, 2.6 ps, 1.7%; branch 2 at q = (1/13, 0, 1/7), ×8, 17 cm⁻¹, 1.9 km/s, 5.1 ps, 1.5%. The modes nearest Γ also stand for the longer waves that the mesh misses, so their shares, and those of the lowest frequencies, depend on the mesh. The four-phonon rates are sampled at random, so the lifetime and share of a mode that is scattered mostly that way can be far off.", "It would be 28% higher without four-phonon scattering, the same with one isotope of each element, and 1% lower by relaxation times, which treat every collision as resisting the flow. Tunnelling between modes gives 45% of it, or 0.32 W/(m K), which is left out of the shares of the heat above. Our own correction for the longest sound waves, which phono3py's mesh samples poorly, gives 6% of the conductivity. In grains of 100 nm, whose walls scatter every phonon, it is 0.69 W/(m K), or 96% as much. That includes 0.32 W/(m K) of tunnelling, which was calculated again with the walls' scattering added to the modes' widths. Of the heat in those grains, tunnelling aside, half is carried below 54 cm⁻¹ and nine tenths below 382, and the lowest three branches carry 50%. With tunnelling, the conductivity within such a grain is 0.86 W/(m K) along a, 0.86 along b and 0.35 along c. Tunnelling isn't calculated again for the mean values without four-phonon scattering and with one isotope of each element, but is held at 0.32 W/(m K).", "By the fitted force constants, the lowest optical mode at Γ is 41 cm⁻¹, moving the atoms mostly perpendicular to c, with 37% of its kinetic energy on Cu, 36% on Bi (19% on Bi2 and 16% on Bi1), 16% on Se and 11% on S; and the lowest mode of the waves that double the cell, at Z, is 18 cm⁻¹, moving the atoms mostly perpendicular to c, with 92% of its kinetic energy on Bi (49% on Bi1 and 43% on Bi2). Under 40 cm⁻¹ the fit can be off by tens of cm⁻¹, and can hide a weak instability. A mode can be low because its atoms are heavy, so these shares needn't show which atom is held most loosely.", "At 600 K its phonons are strongly damped. Heat then also shifts their frequencies, which is left out, and can change the value by a third or more.", "A separate calculation of its harmonic spectrum, by frozen waves, found no imaginary mode at its own wavevectors."]}, "run_times": {"this_property": ["Drawing of randomly displaced supercells: 1 s on 4 vCPUs (AMD EPYC).", "r²SCAN single point, 128 runs: from 13 s (24 atoms, 12 k-points) to 40 s (32 atoms, 15 k-points) on 4 vCPUs (AMD EPYC), summing to 58 min.", "r²SCAN single point, 16 runs: from 6 s (40 atoms, 12 k-points) to 21 s (40 atoms, 3×3×3 k-mesh) on 16 vCPUs (AMD EPYC), summing to 3.6 min.", "r²SCAN DFPT permittivity and Born charges with their ground state (8 atoms, 294 k-points, further k-points of its own for the field's response): 24 s on 16 vCPUs (AMD EPYC).", "phono3py and FourPhonon, phonon Boltzmann transport with three-phonon scattering and randomly sampled four-phonon processes, after a fit of force constants to given forces (8 atoms, 1,183 three-phonon q-points): 2.5 min on 16 vCPUs (AMD EPYC).", "Together these used 5.6 vCPU-hours."]}}